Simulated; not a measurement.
{"step": "Rh(PF3)4* → Rh(PF3)3* + PF3*", "face": "MnP-type RhSi(011)", "about": "Part of a network of reactions for the thermal atomic layer deposition of RhSi on itself. The slab was cut from the crystal at rev-vdW-DF2's lattice (a = 5.570, b = 3.107, c = 6.393 Å), and is 7.0 Å thick, with its lowest 50% of atoms held and Si outermost. In rev-vdW-DF2 it had the lowest surface energy of 38 endings of 9 low-index faces that aren't polar, each in its smallest cell, at chemical potentials midway between those of the film's equilibria with its two neighbouring solids. In rev-vdW-DF2's tests of this slab with Cl, CO and an adatom, a finer k-mesh than the energies' moved an energy of adsorption by up to 0.02 eV (1.2%), and more held layers by 0.05 eV (3.8%), where the percentages are of those energies' mean size. The film is taken to be this form of the crystal, though it may grow in another, or be amorphous.", "method": "Plane-wave PAW DFT in our DFT code. rev-vdW-DF2 made the structures and vibrations, from starts that learned potentials proposed, and r²SCAN+rVV10, optB88-vdW and RPBE are single points on those structures. optB88-vdW is close kin to rev-vdW-DF2, so their agreement shows little, and RPBE has no dispersion, so it binds large fragments too weakly. A star marks what is adsorbed. Each fragment is alone in its cell on a clean face, where a film that grows is crowded and rough. Energies are electronic, with no zero-point energy unless they say so. The slab is Rh48Si48, with its lowest 48 atoms held, in a cell of 1.58 nm² by 25 Å, with a dipole correction. Its k-mesh is 2×2 shifted for structures and 2×2 shifted for energies, which are extrapolated from a Gaussian smearing of 0.2 eV. Each energy had a search for lower electronic states. rev-vdW-DF2's also tested for a magnet, and the other methods have spin only where it found one. Wavenumbers are with the slab held still, so by the reduced mass the stretch of a bond to one of its atoms is too low, by up to about half where that atom is much the lighter. Reactants and products are each at their lowest found, and apart, from runs that aren't among those timed here. Atoms count as bonded within 1.22 times the sum of their covalent radii plus 0.1 Å, and hollows of different stacking aren't told apart.", "search": "The learned potential PET-MAD began 18 scans and 40 guesses with the bonds half made, and refined the lowest, which it also tried at 24 other places. Another learned potential climbed from 32 copies of the lowest tops. DFT tried 2 of the lowest paths, and a lower one may exist. Moves between sites and conformers are taken to be faster than the step. One calculator jumped between all these structures, which is the likely cause of any warning on its trajectory's energy.", "known_errors": ["Against 15 barriers of small molecules on Ru, Rh, Ir and NiAl, derived from measurements (three are those of functionals that match molecular beams, one of them RPBE), the mean absolute error was 0.41 eV (46% of the mean size) in rev-vdW-DF2, 0.50 (55%) in r²SCAN+rVV10, 0.35 (39%) in optB88-vdW and 0.16 (18%) in RPBE. On average rev-vdW-DF2 put the 7 from the gas 0.56 eV (77%) too low, the 5 splittings on the surface 0.29 eV (31%) too low and the 3 recombinations 0.28 eV (22%) too high. In rev-vdW-DF2, 29 differences between them of over 0.2 eV (0.87 on average) were 58% off, and 86% had the right sign. So rev-vdW-DF2 missed our pass mark (0.2 eV and 25%, with differences under 50% off and 85% right in sign). RPBE met it. Trends between faces are barely tested. No measured case had a halogen, a precursor or a large ligand, or was on Mo or a silicide.", "In all 26 whole reactions that were checked against tabulated enthalpies (of metal halides, carbonyls and RuO₄), all four methods put the way from the gaseous precursor to the film too far uphill, by a mean 1.6 to 1.9 eV a molecule (47% to 57% of the mean size). Their spread doesn't show this error, and how it's shared among the steps is unknown.", "A random 162 steps were searched again on PET-MAD alone, about three times as hard and from another seed. In rev-vdW-DF2 its top was over 0.1 eV lower (about 14% of a typical barrier) in 24, and that much higher in 11. Only 10 of the lower ones were converged saddles that lead to the products, and those were at most 0.5 eV lower.", "As a test of the program alone, VASP made r²SCAN+rVV10 single points on the same structures for 1099 steps of smaller fragments without spin. Its barriers differed from our DFT code's by a mean 0.004 eV (0.6% of their mean size), and by at most 0.03."], "outcome": "On the lowest proposed path DFT found no saddle, and its start relaxed straight to the products. The top is no stationary point: DFT relaxed it with its reacting coordinates held where PET-MAD's path was highest, and with springs on any other bond within the adsorbate that was about to part.", "top_above_the_reactants_eV": {"rev-vdW-DF2": 0.08, "r²SCAN+rVV10": 0.05, "optB88-vdW": 0.08, "RPBE": -0.02, "range": "0.10 eV, of values near zero (0.03 eV without RPBE)"}, "reaction_energy_eV": {"rev-vdW-DF2": -1.72, "r²SCAN+rVV10": -1.82, "optB88-vdW": -1.67, "RPBE": -2.32, "range": "0.65 eV, 35% of their mean size (0.15 eV without RPBE)", "signs": "agree"}, "rates": {"about": "By transition-state theory, at kT/h over the highest in free energy of the top and the two sides, with no tunnelling, diffusion or count of equivalent paths. Where two fragments meet, a constant is per site, and is to be multiplied by both coverages. The adsorbate's atoms vibrate harmonically on a rigid slab, with imaginary modes and those under 50 cm⁻¹ raised to that, which understates the entropy of what is loosely bound.", "°C": [200, 300, 400], "forward": {"rev-vdW-DF2_zero_point_change_to_the_top_eV": 0.0, "rev-vdW-DF2_prefactor_over_the_top_at_300_°C_per_s": "3.6e+12", "log10_rate_constant_per_s": {"rev-vdW-DF2": [11.7, 11.9, 12.0], "r²SCAN+rVV10": [12.0, 12.1, 12.2], "optB88-vdW": [11.7, 11.9, 12.0], "RPBE": [12.7, 12.7, 12.7], "range": [1.0, 0.8, 0.7], "range_without_RPBE": [0.3, 0.2, 0.2]}}, "backward": {"rev-vdW-DF2_zero_point_change_to_the_top_eV": -0.02, "rev-vdW-DF2_prefactor_over_the_top_at_300_°C_per_s": "2.2e+11", "log10_rate_constant_per_s": {"rev-vdW-DF2": [-7.7, -4.3, -2.0], "r²SCAN+rVV10": [-8.4, -4.9, -2.5], "optB88-vdW": [-7.1, -3.9, -1.6], "RPBE": [-13.0, -8.8, -5.8], "range": [5.9, 4.9, 4.2], "range_without_RPBE": [1.3, 1.0, 0.9]}}}, "in_rev-vdW-DF2": {"apart": {"Rh(PF3)4*": "Rh to 2 Rh and 2 Si; P to 2 Rh", "Rh(PF3)3*": "Rh to 2 Rh and 2 Si", "PF3*": "P to 1 Rh"}, "along_the_path": {"top": {"eV_against_the_top_on_the_structures_mesh": 0.0, "parting_Rh1–P11_Å": 2.4, "bonded": "Rh to 2 Rh and 2 Si; P to 1 Rh (×2)"}, "after": {"eV_against_the_top_on_the_structures_mesh": -0.84, "parting_Rh1–P11_Å": 3.77, "bonded": "Rh to 2 Rh and 2 Si; P to 2 Rh"}}, "at_the_top": {"bonds_to_the_slab_Å": {"Rh1–Si(s)": [2.63, 2.69], "Rh1–Rh(s)": [2.78, 2.87], "P3–Rh(s)": [2.67], "P11–Rh(s)": [2.52]}, "own_bonds_Å": {"Rh1–P3": 2.34, "F2–P3": 1.63, "P3–F4": 1.59, "P3–F5": 1.6, "Rh1–P7": 2.27, "F6–P7": 1.57, "P7–F8": 1.57, "P7–F9": 1.57, "Rh1–P11": 2.4, "F10–P11": 1.59, "P11–F12": 1.64, "P11–F13": 1.6, "Rh1–P15": 2.28, "F14–P15": 1.57, "P15–F16": 1.57, "P15–F17": 1.57}, "bader_charge_e": -0.33, "bader_charges_e": {"Rh1": -0.19, "F2": -0.79, "P3": 2.27, "F4": -0.81, "F5": -0.81, "F6": -0.79, "P7": 2.45, "F8": -0.78, "F9": -0.79, "F10": -0.81, "P11": 2.24, "F12": -0.79, "F13": -0.81, "F14": -0.79, "P15": 2.45, "F16": -0.79, "F17": -0.78}, "work_function_eV": {"clean": 4.84, "with_it": 5.1}, "d_band_centre_of_the_bonded_atoms_when_clean_eV": -2.07, "largest_move_of_a_slab_atom_Å": 0.34, "wavenumbers_cm-1": "29 30 42 49 51 57 60 72 78 82 88 90 101 113 125 149 158 162 168 175 184 186 188 199 219 243 273 283 310 335 351 353 359 408 413 471 472 476 491 651 671 726 739 791 793 810 834 839 848 850 872", "structure_Å": "Rh1 0.00 0.00 2.04; F2 -1.80 1.69 3.68; P3 -1.72 1.59 2.05; F4 -1.62 3.18 1.95; F5 -3.28 1.26 1.99; F6 -2.78 -1.33 3.38; P7 -1.21 -1.37 3.39; F8 -0.99 -1.19 4.93; F9 -1.00 -2.93 3.30; F10 3.32 -1.16 2.07; P11 1.79 -1.60 2.03; F12 1.75 -1.69 3.67; F13 1.85 -3.20 1.98; F14 1.03 2.88 3.38; P15 1.24 1.32 3.43; F16 2.81 1.29 3.43; F17 1.00 1.11 4.96; Rh(s) -0.97 1.03 -0.45; Rh(s) 1.08 -1.00 -0.31; Si(s) 1.33 1.37 0.15; Si(s) -1.24 -1.32 0.14"}}, "run_times": ["a search for a fragment's poses with the learned potential PET-MAD (113 atoms): 911 s on 16 vCPUs (AMD EPYC).", "a search for a step's saddles with the learned potential PET-MAD (113 atoms): 963 s on 16 vCPUs (AMD EPYC).", "rev-vdW-DF2 search for a saddle and its ends in our DFT code, with the learned potential PET-MAD choosing the steps (113 atoms): 2,180 s on 16 vCPUs (Intel Xeon).", "rev-vdW-DF2 relaxation of a slab in our DFT code (96 atoms): 34 s on 16 vCPUs (AMD EPYC).", "rev-vdW-DF2 single point on a slab in our DFT code, with a search for lower electronic states, 3 runs (96 to 113 atoms): 30 to 241 s each on 16 vCPUs (AMD EPYC).", "r²SCAN+rVV10 single point on a slab in our DFT code, with a search for lower electronic states, 2 runs (96 to 113 atoms): 138 to 428 s each on 16 vCPUs (AMD EPYC, Intel Xeon).", "optB88-vdW single point on a slab in our DFT code, with a search for lower electronic states, 2 runs (96 to 113 atoms): 26 to 178 s each on 16 vCPUs (AMD EPYC, Intel Xeon).", "RPBE single point on a slab in our DFT code, with a search for lower electronic states, 2 runs (96 to 113 atoms): 19 to 35 s each on 16 vCPUs (AMD EPYC).", "searches for saddles and their ends with a learned potential, and not DFT (113 atoms): 33 s on one shared H100.", "rev-vdW-DF2 force constants of an adsorbate by finite differences in our DFT code, 3 runs (113 atoms): 533 to 3,608 s each on 16 vCPUs (AMD EPYC, Intel Xeon)."]}